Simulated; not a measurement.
{"formula": "Mn7SiO12", "space_group": "I4_1/acd", "property": "a calculation that gave no result", "of": "relaxed structure and ground state", "method": {"name": "rVV10", "program": "VASP 6.6.1", "in_general": "The crystal is relaxed with density functional theory in VASP, a plane-wave PAW code, using rVV10, a nonlocal van der Waals functional, with spin. DFT starts from a learned potential's guess (PET-MAD or PET-OMat) where that lies near the starting structure, and from the starting structure too where the guess goes far. A few collinear magnetic orders are tried wherever a moment survives, and the relaxation keeps the starting symmetry unless such an order lowers it. All this is at 0 K, for perfectly ordered crystals, without zero-point energy, spin–orbit coupling or a Hubbard U. VASP gives the energies, forces and stresses, and our own optimiser moves the atoms and the cell, with the stress corrected for the finite cutoff."}, "notes": ["Its times may leave out other runs that it had begun."], "structure": {"relaxed_in": null, "starting_structure": "a measured one from the Crystallography Open Database", "before_relaxation": {"space_group": "I4_1/acd", "origin_choice": 2, "cell": {"a": 9.427, "c": 18.695}, "sites": [["Mn", "8b", 0, 0.25, 0.125], ["Mn", "16c", 0, 0, 0], ["Mn", "16e", 0.0337, 0, 0.25], ["Mn", "16f", 0.2326, 0.4826, 0.125], ["Si", "8a", 0, 0.25, 0.375], ["O", "32g", 0.078, 0.134, 0.9254], ["O", "32g", 0.105, 0.1003, 0.6961], ["O", "32g", 0.1452, 0.0734, 0.0568]]}}, "notes_on_the_results": {"notes": ["It was stopped before it finished."]}, "run_times": {"this_calculation": ["The learned potential PET-OMat, first guess at the structure, which DFT may not use (80 atoms): 14 s on 4 vCPUs (AMD EPYC).", "VASP, rVV10 single point, 20 runs (80 atoms, spin-polarised): from 19 min (9 k-points, light settings) to 2.2 h (75 k-points) on 32 vCPUs, summing to 16 h.", "The learned potential PET-OMat, finite-difference Hessian to precondition DFT's relaxation, 5 runs (80 atoms): 13 to 25 s each on 4 vCPUs, summing to 92 s.", "VASP, rVV10 relaxation, 4 runs (80 atoms, spin-polarised): from 92 min (16 k-points, 4 steps) to 3.4 h (32 k-points, 5 steps) on 32 vCPUs, summing to 11 h.", "VASP, rVV10 relaxation, unfinished (80 atoms, 32 k-points, spin-polarised): 10 h on 32 vCPUs (AMD EPYC).", "VASP, rVV10 single point with band energies, unfinished (80 atoms, 32 k-points, spin-polarised): 10 h on 32 vCPUs (Intel Xeon).", "Together these used 1484 vCPU-hours."]}}